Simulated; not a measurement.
{"formula": "Ta4AlC3", "space_group": "P6_3/mmc", "property": "optical phonons", "units": {"highest phonon at Γ without LO–TO splitting": "cm⁻¹", "highest phonon at Γ with LO–TO splitting": "cm⁻¹"}, "notes": ["The starting structure is a calculated one from the Materials Project, with 16 atoms in the primitive cell.", "Two forms have this group. This is β, with some Ta in trigonal prisms of C, and α is calculated apart.", "A method without structure_from relaxed the crystal itself. Its time sums all of its runs on this crystal, with any search of magnetic orders. A method with structure_from starts from that ground state, whose runs its time leaves out, and so does one with relaxed_again_from, which then relaxes the crystal by its own method. Runs on elements and free atoms, which many crystals share, are mostly left out too. Machines differ, so like runs' times can differ severalfold. K-points are counted before symmetry."], "calculated": {"learned potentials": [{"method": "PET-MAD, harmonic, on a structure that the potential relaxed and DFT didn't", "program": "the learned potential PET-MAD", "relaxed_again_from": "r²SCAN", "calculation": "harmonic phonons in a learned potential", "values": {"highest phonon at Γ without LO–TO splitting": 705}, "vCPU_hours": 0.33, "longest_run": "phonopy, phonon spectrum and thermal properties from given force constants (16 atoms): 3 s on 4 vCPUs (AMD EPYC)"}, {"method": "PET-OMAD, harmonic, on a structure that the potential relaxed and DFT didn't", "program": "the learned potential PET-OMAD", "relaxed_again_from": "r²SCAN", "calculation": "harmonic phonons in a learned potential", "values": {"highest phonon at Γ without LO–TO splitting": 717}, "vCPU_hours": 0.2, "longest_run": "phonopy, phonon dispersion from given force constants (16 atoms): 4 s on 4 vCPUs (AMD EPYC)"}, {"method": "PET-OMat, harmonic, on a structure that the potential relaxed and DFT didn't", "program": "the learned potential PET-OMat", "relaxed_again_from": "r²SCAN", "calculation": "harmonic phonons in a learned potential", "values": {"highest phonon at Γ without LO–TO splitting": 694}, "vCPU_hours": 0.19, "longest_run": "phonopy, phonon spectrum and thermal properties from given force constants (16 atoms): 4 s on 4 vCPUs (AMD EPYC)"}], "the local density approximation": [{"method": "LDA", "program": "our DFT code", "structure_from": "LDA", "calculation": "lattice dynamics at Γ", "qualified_as": {"highest phonon at Γ with LO–TO splitting": "the same as without the splitting, since it is a metal in LDA"}, "values": {"highest phonon at Γ without LO–TO splitting": 738, "highest phonon at Γ with LO–TO splitting": 738}, "vCPU_hours": 0.37, "longest_run": "Our DFT code, LDA DFPT Γ-point phonons with their ground state (16 atoms, 512 k-points): 84 s on 16 vCPUs (AMD EPYC)"}], "GGAs": [{"method": "AM05", "program": "VASP 6.6.1", "structure_from": "AM05", "calculation": "lattice dynamics at Γ", "qualified_as": {"highest phonon at Γ with LO–TO splitting": "the same as without the splitting, since it is a metal in AM05"}, "values": {"highest phonon at Γ without LO–TO splitting": 729, "highest phonon at Γ with LO–TO splitting": 729}}, {"method": "BLYP", "program": "our DFT code", "structure_from": "BLYP", "calculation": "lattice dynamics at Γ", "qualified_as": {"highest phonon at Γ with LO–TO splitting": "the same as without the splitting, since it is a metal in BLYP"}, "values": {"highest phonon at Γ without LO–TO splitting": 668, "highest phonon at Γ with LO–TO splitting": 668}, "vCPU_hours": 0.44, "longest_run": "Our DFT code, BLYP DFPT Γ-point phonons with their ground state (16 atoms, 512 k-points): 1.7 min on 16 vCPUs (AMD EPYC)"}, {"method": "PBE", "program": "our DFT code", "structure_from": "PBE", "calculation": "lattice dynamics at Γ", "qualified_as": {"highest phonon at Γ with LO–TO splitting": "the same as without the splitting, since it is a metal in PBE"}, "values": {"highest phonon at Γ without LO–TO splitting": 704, "highest phonon at Γ with LO–TO splitting": 704}, "vCPU_hours": 0.74, "longest_run": "Our DFT code, PBE DFPT Γ-point phonons with their ground state (16 atoms, 512 k-points): 2.8 min on 16 vCPUs (Intel Xeon)"}, {"method": "PBEsol", "program": "our DFT code", "structure_from": "PBEsol", "calculation": "lattice dynamics at Γ", "qualified_as": {"highest phonon at Γ with LO–TO splitting": "the same as without the splitting, since it is a metal in PBEsol"}, "values": {"highest phonon at Γ without LO–TO splitting": 726, "highest phonon at Γ with LO–TO splitting": 726}, "vCPU_hours": 0.69, "longest_run": "Our DFT code, PBEsol DFPT Γ-point phonons with their ground state (16 atoms, 512 k-points): 2.6 min on 16 vCPUs (AMD EPYC)"}, {"method": "PBEsol, harmonic, on the crystal relaxed again in that", "program": "our DFT code", "relaxed_again_from": "r²SCAN", "calculation": "harmonic phonons", "values": {"highest phonon at Γ without LO–TO splitting": 726}, "vCPU_hours": 29, "longest_run": "Our DFT code, PBEsol single point (32 atoms, 1,152 k-points): 5.7 min on 16 vCPUs (AMD EPYC)"}, {"method": "revPBE", "program": "our DFT code", "structure_from": "revPBE", "calculation": "lattice dynamics at Γ", "qualified_as": {"highest phonon at Γ with LO–TO splitting": "the same as without the splitting, since it is a metal in revPBE"}, "values": {"highest phonon at Γ without LO–TO splitting": 696, "highest phonon at Γ with LO–TO splitting": 696}, "vCPU_hours": 0.88, "longest_run": "Our DFT code, revPBE DFPT Γ-point phonons with their ground state (16 atoms, 512 k-points): 3.3 min on 16 vCPUs (Intel Xeon)"}, {"method": "RPBE", "program": "our DFT code", "structure_from": "RPBE", "calculation": "lattice dynamics at Γ", "qualified_as": {"highest phonon at Γ with LO–TO splitting": "the same as without the splitting, since it is a metal in RPBE"}, "values": {"highest phonon at Γ without LO–TO splitting": 693, "highest phonon at Γ with LO–TO splitting": 693}, "vCPU_hours": 0.46, "longest_run": "Our DFT code, RPBE DFPT Γ-point phonons with their ground state (16 atoms, 512 k-points): 1.7 min on 16 vCPUs (AMD EPYC)"}], "GGAs with dispersion forces": [{"method": "BEEF-vdW", "program": "VASP 6.6.1", "structure_from": "BEEF-vdW", "calculation": "lattice dynamics at Γ", "qualified_as": {"highest phonon at Γ with LO–TO splitting": "the same as without the splitting, since it is a metal in BEEF-vdW"}, "values": {"highest phonon at Γ without LO–TO splitting": 703, "highest phonon at Γ with LO–TO splitting": 703}}, {"method": "optB86b-vdW", "program": "VASP 6.6.1", "structure_from": "optB86b-vdW", "calculation": "lattice dynamics at Γ", "qualified_as": {"highest phonon at Γ with LO–TO splitting": "the same as without the splitting, since it is a metal in optB86b-vdW"}, "values": {"highest phonon at Γ without LO–TO splitting": 715, "highest phonon at Γ with LO–TO splitting": 715}}, {"method": "optB88-vdW", "program": "VASP 6.6.1", "structure_from": "optB88-vdW", "calculation": "lattice dynamics at Γ", "qualified_as": {"highest phonon at Γ with LO–TO splitting": "the same as without the splitting, since it is a metal in optB88-vdW"}, "values": {"highest phonon at Γ without LO–TO splitting": 702, "highest phonon at Γ with LO–TO splitting": 702}}, {"method": "PBE+D3", "program": "our DFT code", "structure_from": "PBE+D3", "calculation": "lattice dynamics at Γ", "qualified_as": {"highest phonon at Γ with LO–TO splitting": "the same as without the splitting, since it is a metal in PBE+D3"}, "values": {"highest phonon at Γ without LO–TO splitting": 727, "highest phonon at Γ with LO–TO splitting": 727}, "vCPU_hours": 0.57, "longest_run": "Our DFT code, PBE+D3 DFPT Γ-point phonons with their ground state (16 atoms, 512 k-points): 2.1 min on 16 vCPUs (AMD EPYC)"}, {"method": "rev-vdW-DF2", "program": "VASP 6.6.1", "structure_from": "rev-vdW-DF2", "calculation": "lattice dynamics at Γ", "qualified_as": {"highest phonon at Γ with LO–TO splitting": "the same as without the splitting, since it is a metal in rev-vdW-DF2"}, "values": {"highest phonon at Γ without LO–TO splitting": 713, "highest phonon at Γ with LO–TO splitting": 713}}, {"method": "revPBE+D3", "program": "our DFT code", "structure_from": "revPBE+D3", "calculation": "lattice dynamics at Γ", "qualified_as": {"highest phonon at Γ with LO–TO splitting": "the same as without the splitting, since it is a metal in revPBE+D3"}, "values": {"highest phonon at Γ without LO–TO splitting": 739, "highest phonon at Γ with LO–TO splitting": 739}, "vCPU_hours": 0.4, "longest_run": "Our DFT code, revPBE+D3 DFPT Γ-point phonons with their ground state (16 atoms, 512 k-points): 90 s on 16 vCPUs (AMD EPYC)"}, {"method": "rVV10", "program": "VASP 6.6.1", "structure_from": "rVV10", "calculation": "lattice dynamics at Γ", "qualified_as": {"highest phonon at Γ with LO–TO splitting": "the same as without the splitting, since it is a metal in rVV10"}, "values": {"highest phonon at Γ without LO–TO splitting": 688, "highest phonon at Γ with LO–TO splitting": 688}}, {"method": "vdW-DF-cx", "program": "VASP 6.6.1", "structure_from": "vdW-DF-cx", "calculation": "lattice dynamics at Γ", "qualified_as": {"highest phonon at Γ with LO–TO splitting": "the same as without the splitting, since it is a metal in vdW-DF-cx"}, "values": {"highest phonon at Γ without LO–TO splitting": 722, "highest phonon at Γ with LO–TO splitting": 722}}, {"method": "vdW-DF2", "program": "VASP 6.6.1", "structure_from": "vdW-DF2", "calculation": "lattice dynamics at Γ", "qualified_as": {"highest phonon at Γ with LO–TO splitting": "the same as without the splitting, since it is a metal in vdW-DF2"}, "values": {"highest phonon at Γ without LO–TO splitting": 652, "highest phonon at Γ with LO–TO splitting": 652}}, {"method": "vdW-DF3-opt2", "program": "VASP 6.6.1", "structure_from": "vdW-DF3-opt2", "calculation": "lattice dynamics at Γ", "qualified_as": {"highest phonon at Γ with LO–TO splitting": "the same as without the splitting, since it is a metal in vdW-DF3-opt2"}, "values": {"highest phonon at Γ without LO–TO splitting": 715, "highest phonon at Γ with LO–TO splitting": 715}}], "meta-GGAs": [{"method": "MS2", "program": "VASP 6.6.1", "structure_from": "MS2", "calculation": "lattice dynamics at Γ", "qualified_as": {"highest phonon at Γ with LO–TO splitting": "the same as without the splitting, since it is a metal in MS2"}, "values": {"highest phonon at Γ without LO–TO splitting": 728, "highest phonon at Γ with LO–TO splitting": 728}}, {"method": "OFR2", "program": "VASP 6.6.1", "structure_from": "OFR2", "calculation": "lattice dynamics at Γ", "qualified_as": {"highest phonon at Γ with LO–TO splitting": "the same as without the splitting, since it is a metal in OFR2"}, "values": {"highest phonon at Γ without LO–TO splitting": 708, "highest phonon at Γ with LO–TO splitting": 708}}, {"method": "revTPSS", "program": "VASP 6.6.1", "structure_from": "revTPSS", "calculation": "lattice dynamics at Γ", "qualified_as": {"highest phonon at Γ with LO–TO splitting": "the same as without the splitting, since it is a metal in revTPSS"}, "values": {"highest phonon at Γ without LO–TO splitting": 727, "highest phonon at Γ with LO–TO splitting": 727}}, {"method": "r²SCAN", "program": "our DFT code", "structure_from": "r²SCAN", "calculation": "lattice dynamics at Γ", "qualified_as": {"highest phonon at Γ with LO–TO splitting": "the same as without the splitting, since it is a metal in r²SCAN"}, "values": {"highest phonon at Γ without LO–TO splitting": 714, "highest phonon at Γ with LO–TO splitting": 714}, "vCPU_hours": 2.4, "longest_run": "Our DFT code, r²SCAN DFPT Γ-point phonons with their ground state (16 atoms, 512 k-points): 8.9 min on 16 vCPUs (AMD EPYC)"}, {"method": "r²SCAN+D3", "program": "our DFT code", "structure_from": "r²SCAN+D3", "calculation": "lattice dynamics at Γ", "qualified_as": {"highest phonon at Γ with LO–TO splitting": "the same as without the splitting, since it is a metal in r²SCAN+D3"}, "values": {"highest phonon at Γ without LO–TO splitting": 724, "highest phonon at Γ with LO–TO splitting": 724}, "vCPU_hours": 1.4, "longest_run": "Our DFT code, r²SCAN+D3 DFPT Γ-point phonons with their ground state (16 atoms, 512 k-points): 5.3 min on 16 vCPUs (AMD EPYC)"}, {"method": "r²SCAN+D4", "program": "our DFT code", "structure_from": "r²SCAN+D4", "calculation": "lattice dynamics at Γ", "qualified_as": {"highest phonon at Γ with LO–TO splitting": "the same as without the splitting, since it is a metal in r²SCAN+D4"}, "values": {"highest phonon at Γ without LO–TO splitting": 718, "highest phonon at Γ with LO–TO splitting": 718}, "vCPU_hours": 0.43, "longest_run": "Our DFT code, r²SCAN+D4 finite-difference Γ-point phonons with their ground state (16 atoms, 512 k-points): 97 s on 16 vCPUs (AMD EPYC)"}, {"method": "r²SCAN+rVV10", "program": "our DFT code", "structure_from": "r²SCAN+rVV10", "calculation": "lattice dynamics at Γ", "qualified_as": {"highest phonon at Γ with LO–TO splitting": "the same as without the splitting, since it is a metal in r²SCAN+rVV10"}, "values": {"highest phonon at Γ without LO–TO splitting": 721, "highest phonon at Γ with LO–TO splitting": 721}, "vCPU_hours": 0.87, "longest_run": "Our DFT code, r²SCAN+rVV10 finite-difference Γ-point phonons with their ground state (16 atoms, 512 k-points): 3.3 min on 16 vCPUs (AMD EPYC)"}, {"method": "r²SCAN, harmonic", "program": "our DFT code", "structure_from": "r²SCAN", "calculation": "harmonic phonons", "qualified_as": {"highest phonon at Γ with LO–TO splitting": "the same as without the splitting, since it is a metal in r²SCAN"}, "values": {"highest phonon at Γ without LO–TO splitting": 714, "highest phonon at Γ with LO–TO splitting": 714}, "vCPU_hours": 46, "longest_run": "Our DFT code, r²SCAN single point (64 atoms, 128 k-points): 10 min on 16 vCPUs (AMD EPYC)"}], "hybrid functionals": [{"method": "B3LYP", "program": "our DFT code", "structure_from": "B3LYP", "calculation": "lattice dynamics at Γ", "qualified_as": {"highest phonon at Γ with LO–TO splitting": "the same as without the splitting, since it is a metal in B3LYP"}, "values": {"highest phonon at Γ without LO–TO splitting": 697, "highest phonon at Γ with LO–TO splitting": 697}, "vCPU_hours": 15, "longest_run": "Our DFT code, B3LYP finite-difference Γ-point phonons with their ground state (16 atoms, 512 k-points): 29 min on 32 vCPUs (AMD EPYC)"}, {"method": "HSE06", "program": "our DFT code", "structure_from": "HSE06", "calculation": "lattice dynamics at Γ", "qualified_as": {"highest phonon at Γ with LO–TO splitting": "the same as without the splitting, since it is a metal in HSE06"}, "values": {"highest phonon at Γ without LO–TO splitting": 732, "highest phonon at Γ with LO–TO splitting": 732}, "vCPU_hours": 31, "longest_run": "Our DFT code, HSE06 finite-difference Γ-point phonons with their ground state (16 atoms, 512 k-points): 58 min on 32 vCPUs (AMD EPYC)"}, {"method": "HSE06+D3", "program": "our DFT code", "structure_from": "HSE06+D3", "calculation": "lattice dynamics at Γ", "qualified_as": {"highest phonon at Γ with LO–TO splitting": "the same as without the splitting, since it is a metal in HSE06+D3"}, "values": {"highest phonon at Γ without LO–TO splitting": 763, "highest phonon at Γ with LO–TO splitting": 763}, "vCPU_hours": 32, "longest_run": "Our DFT code, HSE06+D3 finite-difference Γ-point phonons with their ground state (16 atoms, 512 k-points): 61 min on 32 vCPUs (Intel Xeon)"}, {"method": "HSEsol", "program": "our DFT code", "structure_from": "HSEsol", "calculation": "lattice dynamics at Γ", "qualified_as": {"highest phonon at Γ with LO–TO splitting": "the same as without the splitting, since it is a metal in HSEsol"}, "values": {"highest phonon at Γ without LO–TO splitting": 746, "highest phonon at Γ with LO–TO splitting": 746}, "vCPU_hours": 16, "longest_run": "Our DFT code, HSEsol finite-difference Γ-point phonons with their ground state (16 atoms, 512 k-points): 30 min on 32 vCPUs (AMD EPYC)"}, {"method": "r²SCAN0", "program": "our DFT code", "structure_from": "r²SCAN0", "calculation": "lattice dynamics at Γ", "qualified_as": {"highest phonon at Γ with LO–TO splitting": "the same as without the splitting, since it is a metal in r²SCAN0"}, "caution": "Some of these results are doubtful; see the notes after them.", "values": {"highest phonon at Γ without LO–TO splitting": 732, "highest phonon at Γ with LO–TO splitting": 732}, "vCPU_hours": 42, "longest_run": "Our DFT code, r²SCAN0 finite-difference Γ-point phonons with their ground state (16 atoms, 512 k-points): 78 min on 32 vCPUs (AMD EPYC)", "notes_on_the_results": {"notes": ["The forces are far from proportional to the displacements, so these frequencies are rough."]}}, {"method": "r²SCANh", "program": "our DFT code", "structure_from": "r²SCANh", "calculation": "lattice dynamics at Γ", "qualified_as": {"highest phonon at Γ with LO–TO splitting": "the same as without the splitting, since it is a metal in r²SCANh"}, "values": {"highest phonon at Γ without LO–TO splitting": 722, "highest phonon at Γ with LO–TO splitting": 722}, "vCPU_hours": 17, "longest_run": "Our DFT code, r²SCANh finite-difference Γ-point phonons with their ground state (16 atoms, 512 k-points): 31 min on 32 vCPUs (AMD EPYC)"}]}, "without_a_value": [{"methods": ["lattice dynamics at Γ, on PBE0 in our DFT code"], "why": "It gave no result. It stopped with an error."}, {"methods": ["lattice dynamics at Γ, on LAK in VASP", "lattice dynamics at Γ, on SCAN in VASP", "lattice dynamics at Γ, on r²SCAN-L in VASP"], "why": "It gave no result. The electrons did not reach self-consistency in VASP."}, {"methods": ["the dielectric response, on r²SCAN in our DFT code"], "why": "Our set-up doesn't run it: A permittivity needs an insulator, and this crystal has no gap, or almost none. That goes by its ground state in r²SCAN, and not by the real crystal."}, {"methods": ["the dielectric response, on HSE06 in our DFT code"], "why": "Our set-up doesn't run it: A permittivity needs an insulator, and this crystal has no gap, or almost none. That goes by its ground state in HSE06, and not by the real crystal."}, {"methods": ["the dielectric response, on HSE06+D3 in our DFT code"], "why": "Our set-up doesn't run it: A permittivity needs an insulator, and this crystal has no gap, or almost none. That goes by its ground state in HSE06+D3, and not by the real crystal."}, {"methods": ["the dielectric response, on HSEsol in our DFT code"], "why": "Our set-up doesn't run it: A permittivity needs an insulator, and this crystal has no gap, or almost none. That goes by its ground state in HSEsol, and not by the real crystal."}, {"methods": ["the dielectric response, on PBE0 in our DFT code"], "why": "Our set-up doesn't run it: A permittivity needs an insulator, and this crystal has no gap, or almost none. That goes by its ground state in PBE0, and not by the real crystal."}, {"methods": ["the dielectric response, on B3LYP in our DFT code"], "why": "Our set-up doesn't run it: A permittivity needs an insulator, and this crystal has no gap, or almost none. That goes by its ground state in B3LYP, and not by the real crystal."}, {"methods": ["the dielectric response, on r²SCANh in our DFT code"], "why": "Our set-up doesn't run it: A permittivity needs an insulator, and this crystal has no gap, or almost none. That goes by its ground state in r²SCANh, and not by the real crystal."}, {"methods": ["the dielectric response, on r²SCAN0 in our DFT code"], "why": "Our set-up doesn't run it: A permittivity needs an insulator, and this crystal has no gap, or almost none. That goes by its ground state in r²SCAN0, and not by the real crystal."}, {"methods": ["the dielectric response, on LDA in our DFT code"], "why": "Our set-up doesn't run it: A permittivity needs an insulator, and this crystal has no gap, or almost none. That goes by its ground state in LDA, and not by the real crystal."}, {"methods": ["the dielectric response, on PBEsol in our DFT code"], "why": "Our set-up doesn't run it: A permittivity needs an insulator, and this crystal has no gap, or almost none. That goes by its ground state in PBEsol, and not by the real crystal."}, {"methods": ["the dielectric response, on RPBE in our DFT code"], "why": "Our set-up doesn't run it: A permittivity needs an insulator, and this crystal has no gap, or almost none. That goes by its ground state in RPBE, and not by the real crystal."}, {"methods": ["the dielectric response, on revPBE in our DFT code"], "why": "Our set-up doesn't run it: A permittivity needs an insulator, and this crystal has no gap, or almost none. That goes by its ground state in revPBE, and not by the real crystal."}, {"methods": ["the dielectric response, on BLYP in our DFT code"], "why": "Our set-up doesn't run it: A permittivity needs an insulator, and this crystal has no gap, or almost none. That goes by its ground state in BLYP, and not by the real crystal."}, {"methods": ["the dielectric response, on revPBE+D3 in our DFT code"], "why": "Our set-up doesn't run it: A permittivity needs an insulator, and this crystal has no gap, or almost none. That goes by its ground state in revPBE+D3, and not by the real crystal."}, {"methods": ["the dielectric response, on r²SCAN+rVV10 in our DFT code"], "why": "Our set-up doesn't run it: A permittivity needs an insulator, and this crystal has no gap, or almost none. That goes by its ground state in r²SCAN+rVV10, and not by the real crystal."}, {"methods": ["the dielectric response, on r²SCAN+D3 in our DFT code"], "why": "Our set-up doesn't run it: A permittivity needs an insulator, and this crystal has no gap, or almost none. That goes by its ground state in r²SCAN+D3, and not by the real crystal."}, {"methods": ["the dielectric response, on r²SCAN+D4 in our DFT code"], "why": "Our set-up doesn't run it: A permittivity needs an insulator, and this crystal has no gap, or almost none. That goes by its ground state in r²SCAN+D4, and not by the real crystal."}, {"methods": ["the dielectric response, on PBE in our DFT code"], "why": "Our set-up doesn't run it: A permittivity needs an insulator, and this crystal has no gap, or almost none. That goes by its ground state in PBE, and not by the real crystal."}, {"methods": ["the dielectric response, on PBE+D3 in our DFT code"], "why": "Our set-up doesn't run it: A permittivity needs an insulator, and this crystal has no gap, or almost none. That goes by its ground state in PBE+D3, and not by the real crystal."}]}